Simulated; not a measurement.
{"formula": "ZnTe", "space_group": "P6_3mc", "property": "point defect", "of": {"defect": "Te on Zn's site", "site": ["Zn", "2b", "1/3", "2/3", 0.7499]}, "method": {"name": "DD-RSH-CAM supercell at one k-point, with the atoms held where r²SCAN+rVV10 left them after a search in PBEsol, and corrected for its size", "program": "VASP 6.6.1, with our DFT code for the band gap and the permittivities, and pydefect 0.10.1 for the correction"}, "notes": ["Charges from +4 to −2 were calculated, in a supercell of 112 atoms whose images lie 11.4 Å apart. There, at one mean-value k-point, away from Γ, VASP relaxed 31 defect structures with PBEsol, and then, with r²SCAN+rVV10, the best at each charge that the defect held. A relaxation stops, often at its first step in the second functional, once it is predicted to gain under 4 meV more in the first or 8 meV in the second, and that gain is counted. One that runs out of steps may have up to 50 meV left. The size correction (after Kumagai and Oba) uses a static permittivity of 10.2 to 10.3 by axis. Of three sites it is on the one that is lowest at a charge of +4, by 0.09 and 0.09 eV in PBEsol. Its other charges were started only there, and on another site its levels may differ. Of the four sites that Zn has, only three were calculated.", "Only the nearest neighbours are listed, so longer bonds may be left out.", "The remaining notes are on the crystal's structure and ground state.", "A crystal with this formula and space group has been made, but this one began from another, predicted structure, and needn't have the same arrangement of atoms.", "The gap in r²SCAN+rVV10 is typically 20 to 30% too narrow, by our tests.", "With spin–orbit coupling a gap in r²SCAN+rVV10 is usually too narrow, so it needn't be nearer the real one than the gap without."], "caution": "Some of these results are doubtful; see the notes after them.", "values": {"host_band_gap_eV": 2.81, "stable_charges": [2, 1, 0, -2], "further_charges_may_be_stable": true, "transition_levels": [{"charges": "+2/+1", "above_valence_band_eV": 0.35, "below_conduction_band_eV": 2.46}, {"charges": "+1/0", "above_valence_band_eV": 0.63, "below_conduction_band_eV": 2.19}, {"charges": "0/-2", "above_valence_band_eV": 1.73, "below_conduction_band_eV": 1.08}]}, "structure": {"cell": {"a": 4.297, "c": 28.127}, "sites": [["Zn", "2a", 0, 0, 0], ["Zn", "2b", "1/3", "2/3", 0.1248], ["Zn", "2b", "1/3", "2/3", 0.3752], ["Zn", "2b", "1/3", "2/3", 0.7499], ["Te", "2a", 0, 0, 0.0936], ["Te", "2b", "1/3", "2/3", 0.2184], ["Te", "2b", "1/3", "2/3", 0.4687], ["Te", "2b", "1/3", "2/3", 0.8438]], "relaxed_in": "r²SCAN+rVV10", "starting_structure": "a guess, made by putting other elements into another crystal's structure, and relaxing or resizing it with learned potentials"}, "ground_state": {"method": "r²SCAN+rVV10", "program": "our DFT code", "energy_above_hull_meV_per_atom": 0, "magnetic_order": "none"}, "notes_on_the_results": {"notes": ["VASP then ran DD-RSH-CAM on five of the defect's structures and on the perfect cell, with the atoms held. Those are the states that were stable in r²SCAN or might become so, and the hybrid hasn't tested any other charge. The valence-band top is the perfect cell's highest level, moved by r²SCAN's step from its k-point to the true top, and the gap of 2.8 eV is DD-RSH-CAM's by our DFT code. These values leave out spin–orbit coupling, which narrows the ground state's gap by 0.27 eV. DD-RSH-CAM's share of exact exchange falls from 100% at short range to 13% at long range, which is the inverse of the crystal's electronic permittivity, and is half way between at 0.4 Å.", "As the Fermi level rises through the gap, the defect's charge goes from +2 to +1, then 0, then −2. (+2/+1) lies 0.35 eV above the valence-band top and 2.46 eV below the conduction-band bottom. (+1/0) lies 0.63 eV above the valence-band top and 2.19 eV below the conduction-band bottom. (0/−2) lies 1.73 eV above the valence-band top and 1.08 eV below the conduction-band bottom. It takes more than one electron at once, but there the charge −1 lies 0.07 eV higher, so near that a negative U isn't shown.", "Counting from the valence-band top, the study from r²SCAN+rVV10's energies, in HSE06's gap of 2.3 eV, has (+2/+1) at 0.16 eV; (+1/0) at 0.48 eV; (0/−2) at 1.43 eV. That puts (+2/+1) 2.16 eV, (+1/0) 1.84 eV and (0/−2) 0.90 eV below HSE06's conduction-band bottom.", "At a charge of +2, it has 4 Te at 2.94 to 2.98 Å, where Zn had 4 Te at 2.64 Å. At a charge of +1, with one unpaired electron and 85% of the atoms' spin on two Te, it has 4 Te at 2.90 to 3.34 Å, where Zn had 4 Te at 2.64 Å, and lies 0.7 Å off the site. At a charge of 0, it has 3 Te at 2.89 Å, where Zn had 4 Te at 2.64 Å (of which 1 Te is now 3.64 Å away), and lies 1.0 Å off the site. At a charge of −2, it has 1 Zn at 2.58 Å and 2 Te at 2.76 to 2.99 Å, where Zn had 4 Te at 2.64 Å (of which 2 Te are now 3.61 to 3.64 Å away), and lies 1.6 Å off the site, and one Te atom has moved 1.2 Å away from the defect's site.", "Another form of this crystal is 1 meV per atom lower, so this one may be unstable to a distortion that this supercell can't hold."], "on_the_method": {"known_error": "This sort of defect wasn't checked systematically, but donors' levels deeper than 0.1 eV were 0.4 eV from measured ones on average, and anion vacancies' 0.2 eV."}}, "run_times": {"this_property": ["Our DFT code, r²SCAN DFPT permittivity and Born charges with their ground state (16 atoms, 49 k-points, 200-point k-mesh for the density and further k-points of its own for the field's response): 2.0 min on 16 vCPUs (AMD EPYC).", "Our DFT code, RPA@r²SCAN dielectric matrix at one q-point with its ground state (16 atoms, 4 k-points, 1,876 empty bands, 150 eV screening cutoff): 1.9 min on 16 vCPUs (Intel Xeon).", "Our DFT code, DD-RSH-CAM single point (16 atoms, 27 k-points): 1.7 min on 16 vCPUs (Intel Xeon).", "Our DFT code, DD-RSH-CAM's screened stand-in single point with band energies (16 atoms, 27 k-points, bands at 1 k-point): 3.0 min on 16 vCPUs (Intel Xeon).", "Our DFT code, r²SCAN single point, 2 runs (16 atoms): 14 s (27 k-points) and 42 s (162 k-points) on 4 vCPUs (AMD EPYC).", "Our DFT code, r²SCAN single point with band energies (16 atoms, 27 k-points, bands at 32 k-points): 18 s on 16 vCPUs (AMD EPYC).", "Our DFT code, r²SCAN single point with band energies (16 atoms, 27 k-points, bands at 3 k-points): 12 s on 4 vCPUs (AMD EPYC).", "Our DFT code, HSE06 single point with band energies (16 atoms, 27 k-points, bands at 1 k-point): 2.3 min on 16 vCPUs (Intel Xeon).", "Our DFT code, r²SCAN single point with band energies (16 atoms, 49 k-points, bands at 4 k-points): 15 s on 4 vCPUs (Intel Xeon).", "Our DFT code, r²SCAN DFPT Γ-point phonons, permittivity and Born charges with their ground state (16 atoms, 49 k-points, 200-point k-mesh for the density and further k-points of its own for the field's response): 2.6 min on 16 vCPUs (Intel Xeon).", "pydefect, finite-size charge corrections, 32 runs: 2 to 3 s each on 4 vCPUs (AMD EPYC), summing to 86 s.", "Its runs, timed or not, include those on the perfect crystal, and the semilocal search for the defect's structures."]}}